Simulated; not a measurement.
{"formula": "AgMg2AlTe4", "space_group": "I-42m", "property": "point defect", "of": {"defect": "Sr on Ag's site"}, "method": {"name": "r²SCAN+rVV10 supercell at one k-point, searched from several starting structures in PBEsol, corrected for its size, and set against HSE06's band edges", "program": "VASP 6.6.1, with our DFT code for the band edges and the permittivity, and pydefect 0.10.1 for the correction", "known_error": "Twenty donors' levels were 0.15 eV from measured ones on average, but the seven deeper than 0.1 eV were 0.4 off and the worst 1.4; formation energies were 0.5 eV off for Schottky and Frenkel pairs, nearly all in halides, and a like calculation of neutral oxygen vacancies was 0.8 eV off."}, "notes": ["Charges from +1 to −1 were calculated, in a supercell of 48 atoms whose images lie 11.9 Å apart. There, at one mean-value k-point, away from Γ, VASP relaxed eleven defect structures with PBEsol, and then, with r²SCAN+rVV10, the best at each charge that the defect held. A relaxation stops, often at its first step in the second functional, once it is predicted to gain under 4 meV more in the first or 8 meV in the second, and that gain is counted. One that runs out of steps may have up to 50 meV left. The size correction (after Kumagai and Oba) uses a static permittivity of 8.0 to 8.1 by axis.", "This Sr has its usual valence at a charge of +1, so at −1 the last electrons may be trapped on the host's atoms beside it. Only the nearest neighbours are listed, so longer bonds may be left out. HSE06 often makes so wide a gap too narrow, by a few tenths of an eV or, in the widest, by over 2 eV, so levels may lie further from one edge or both than is given, and one just inside the true gap may be missed. The edges' error also passes into the formation energies of charged states, and of those with a shallow or localised carrier.", "The remaining notes are on the crystal's structure and ground state.", "r²SCAN+rVV10 puts Cu's and Ag's filled d levels too high, so such a compound's gap is typically 0.6 to 1.1 eV too narrow, and can close.", "With spin–orbit coupling a gap in r²SCAN+rVV10 is usually too narrow, so it needn't be nearer the real one than the gap without."], "caution": "Some of these results are doubtful; see the notes after them.", "structure": {"cell": {"a": 6.402, "c": 12.414}, "sites": [["Ag", "2a", 0, 0, 0], ["Mg", "4d", 0, 0.5, 0.25], ["Al", "2b", 0, 0, 0.5], ["Te", "8i", 0.2378, 0.2378, 0.3794]], "relaxed_in": "r²SCAN+rVV10", "starting_structure": "a calculated one from the Alexandria database"}, "values": {"host_band_gap_eV": 2.68, "stable_charges": [1, -1], "transition_levels": [{"charges": "+1/-1", "above_valence_band_eV": 2.37, "below_conduction_band_eV": 0.31}], "formation_energy_with_fermi_level_at_valence_band_top_eV": {"+1": 0.32, "-1": 5.05}, "formation_energy_with_fermi_level_in_mid_gap_eV": 1.65, "growth_for_these_energies": {"favours_the_defect": "most", "chemical_potentials_from_elements_at_0_K_eV": {"Sr": -3.81, "Ag": 0.0}, "in_equilibrium_with": ["the phases into which the crystal would decompose, in its place", "elemental Ag", "solid AgAlTe₂ from the Materials Project", "solid SrAl₂Te₄ (structure by analogy)"]}}, "ground_state": {"method": "r²SCAN+rVV10", "program": "our DFT code", "energy_above_hull_meV_per_atom": 6, "magnetic_order": "none"}, "notes_on_the_results": {"notes": ["Aligned by the mean electrostatic potential, HSE06's valence-band top lies 0.31 eV below r²SCAN+rVV10's, and its conduction-band bottom 0.07 eV above r²SCAN+rVV10's, whose gap is 2.30 eV with the supercell's settings. These values leave out spin–orbit coupling, which narrows the ground state's gap by 0.19 eV. Unless it is said below, a deep level stays put while those edges move, so its depth changes by that edge's shift.", "The level (+1/−1) takes more than one electron at once (negative U), and there the charge 0 lies 0.25 eV higher with its electron self-trapped (and its self-interaction taken out).", "At a charge of +1, it has 4 Te at 3.13 Å, where Ag had 4 Te at 2.81 Å. At a charge of −1, it has 4 Te at 3.13 to 3.17 Å and 1 Al at 3.19 Å, where Ag had 4 Te at 2.81 Å, and one Al atom has moved 1.7 Å towards the defect's site.", "These energies put the crystal 6 meV per atom above its competing phases of other formulas, which is within the functional's error, so it is taken as level with them, which narrows the chemical potentials' range or fixes them.", "These further numbers aren't settled. The distortion that traps the electron costs 0.30 eV, so that its light would peak at 2.33 eV.", "With the Fermi level at the valence-band top, the formation energy is 2.94 eV at a charge of 0. By these runs that charge is never stable."]}, "run_times": {"this_property": ["Our DFT code, r²SCAN single point, 2 runs (8 atoms): 10 s (36 k-points) and 26 s (147 k-points) on 4 vCPUs.", "Our DFT code, r²SCAN single point with band energies, 3 runs (8 atoms): from 5 s (75 k-points, bands at 4 k-points) to 17 s (36 k-points, bands at 39 k-points) on 4 vCPUs (Intel Xeon 6975P-C), summing to 30 s.", "Our DFT code, HSE06 single point with band energies (8 atoms, 75 k-points, bands at 3 k-points): 78 s on 16 vCPUs (AMD EPYC).", "Our DFT code, r²SCAN DFPT Γ-point phonons, permittivity and Born charges with their ground state (8 atoms, 75 k-points, 7×7×7 k-mesh for the density and further k-points of its own for the field's response): 43 s on 16 vCPUs (AMD EPYC).", "pydefect, finite-size charge corrections, 14 runs: 2 to 4 s each on 4 vCPUs, summing to 32 s.", "Its runs, timed or not, include those on the perfect crystal, and any on an element, but not those behind its hull of competing phases."]}}